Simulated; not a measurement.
{"formula": "Sb2Te2S", "space_group": "R-3m", "property": "electronic permittivity and Born charges", "method": {"name": "HSE06 perturbation theory, with the ions held, on the structure from r²SCAN+rVV10", "program": "dft", "known_error": "In our tests of HSE06 on 19 crystals without moments, the electronic permittivity was typically 2% from the measured one, and at worst 35% too low."}, "notes": ["The structure's stability wasn't tested in HSE06.", "The remaining notes are on the crystal's structure and ground state.", "Without spin–orbit coupling, a narrow gap in r²SCAN+rVV10 of a compound of Sb, Te, Hg or Tl can be too wide as well as too narrow.", "With spin–orbit coupling a gap in r²SCAN+rVV10 is usually too narrow, so it needn't be nearer the real one than the gap without."], "caution": "Some of these results are doubtful; see the notes after them.", "structure": {"cell": {"a": 4.156, "c": 30.057}, "sites": [["Sb", "6c", 0, 0, 0.3887], ["Te", "6c", 0, 0, 0.22], ["S", "3a", 0, 0, 0]], "relaxed_in": "r²SCAN+rVV10", "starting_structure": "a calculated one from the Alexandria database"}, "values": {"electronic_permittivity": null, "refractive_index": null, "principal_refractive_indices": null, "birefringence": null, "reflectance_below_the_gap": null, "electronic_polarisability_Å3_per_formula_unit": null, "electronic_permittivity_tensor": null, "born_charges_e": null}, "ground_state": {"method": "r²SCAN+rVV10", "program": "dft", "energy_above_hull_meV_per_atom": 2, "magnetic_order": "none"}, "notes_on_the_results": {"notes": ["The numbers that follow are only as calculated, and are too unsure to count as results. The response to a field didn't converge with the k-points of our usual mesh, and a run on a finer one gave no result.", "Electronic permittivity ε∞, with the ions held: 21.67 in the plane of a and b and 11.26 along c, with a mean of 18.20. Well below the gap and above the vibrations, the mean gives a refractive index of 4.266, and the birefringence is 1.300, with the lower index for a field along c.", "Born charges in e, as means over directions: Sb +6.01 (principal values +2.69, +7.67 and +7.67), Te −2.87 (principal values −3.86, −3.86 and −0.90), S −6.27 (principal values −7.62, −7.62 and −3.58).", "Where the gap without exact exchange is narrow or closed, as it is here, HSE06's electronic permittivity can be far off.", "Spin–orbit coupling closes the gap in r²SCAN+rVV10, so these values, which leave it out, may be far off."]}, "run_times": {"this_property": ["HSE06 single point (5 atoms, 64 k-points): 24 s on 16 vCPUs (AMD EPYC).", "HSE06 DFPT permittivity and Born charges with their ground state (5 atoms, 64 k-points): 10 min on 16 vCPUs (AMD EPYC).", "HSE06 DFPT permittivity and Born charges with their ground state, unfinished (5 atoms, 392 k-points): 10 h on 32 vCPUs (Intel Xeon).", "Together these used 323 vCPU-hours."]}}